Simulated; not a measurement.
{"property": "adsorption energy beyond DFT", "adsorbate": "SiH4", "adsorbate_name": "silane", "adsorbate_formula": "H4Si", "surface": "a free monolayer of WSe₂", "series": ["Adsorption of the hydrides of Si, P, S and Cl on a free monolayer of WSe₂, changing the element", "Adsorption of the chlorosilanes on a free monolayer of WSe₂, changing the number of Cl", "Adsorption of the methylsilanes on a free monolayer of WSe₂, changing the number of methyl groups", "Adsorption of the dimethylaminosilanes on a free monolayer of WSe₂, changing the number of amino groups", "Adsorption of the compounds SiX4 on a free monolayer of WSe₂, changing the ligands", "Adsorption of the compounds MH4 on a free monolayer of WSe₂, changing the central atom M", "Adsorption of SiH4 on layered materials, changing the material"], "definition": "The energy of the slab with one adsorbate, less those of the relaxed clean slab and the free adsorbate, so that a negative one means binding. It has no zero-point, thermal or spin–orbit term.", "slab": "The sheet has the bulk crystal's lattice, and one atom is held so that it can't drift. Its cell has 32 Se and 16 W, and one adsorbate on one side, which is 0.66 per nm².", "structures": "A value beyond DFT is from single points on r²SCAN+rVV10's lattice and structures, and not at its own minimum. The structure with the adsorbate is the lowest found in which it stays whole, from poses that learned potentials proposed. No atom of it is within bonding distance of the surface, and it has no ordinary hydrogen bond.", "methods": {"RPA": "Exact exchange and the RPA's correlation on PBEsol's orbitals, with PAW, cutoffs of 570 eV for the orbitals and 200 eV for the response, and the DFT code's own corrections for that cutoff and for the mesh. It takes the whole slab, without spin, in a cell 20 Å high, with the k-point (0.5, 0.5), and the free adsorbate in a box. rSE adds renormalised single excitations.", "the functionals": "Plane-wave PAW DFT, with a dipole correction and Gaussian smearing of 0.01 eV, extrapolated to none. r²SCAN+rVV10 relaxed the slabs at a cutoff of 570 eV with a shifted 2×2 mesh. rev-vdW-DF2, RPBE-D3, HSE06-D3 and ωB97M-V are self-consistent single points on those structures, at 510 eV (570 for ωB97M-V). D3 is the dftd3 library's, with zero damping for RPBE and Becke–Johnson damping for HSE06. The free adsorbate is in a box, at Γ. The DFT code's cutoffs are the middle of a smooth edge, and its single points have its search for lower electronic states. The slab's runs have no spin, and that with the adsorbate was tested for a magnetic state."}, "known_errors": {"beyond DFT": "This sort of face and adsorbate is unchecked against measurements. In 76 adsorptions on covalent faces, mostly weak ones (with a median of 0.4 eV), correcting a cluster to CCSD(T) moved RPA+rSE by 0.03 eV (6%) on average, and the RPA alone lay 0.09 eV (17%) from the result. In tests of convergence alone, a finer mesh or a higher response cutoff moved the RPA by 0.01 eV (1%) on average.", "the functionals": "Against 9 measured energies of hydrocarbons, N₂ and CO on graphite or graphene, r²SCAN+rVV10 passed our check. It missed them by 0.01 eV on average (3% of their mean), and changes between like cases by 0.02 eV (7%). The other methods' errors in the energies were 6% in rev-vdW-DF2 and 6% in RPBE-D3. None of those adsorbates had Si, so this case counts as unchecked. In 76 adsorptions of molecules on silicon and, less often, its oxide and nitride, mostly weak ones, the mean differences from our values corrected to CCSD(T) were 8% (0.05 eV) for r²SCAN+rVV10, 10% for rev-vdW-DF2, 12% for ωB97M-V, 15% for RPBE-D3 and 17% for HSE06-D3. In 70 random cases, two searches that were at least as thorough as this one differed by over 0.05 eV in five (by up to 1.2 eV, or about 50%), and in a sixth only one of them found a minimum with the molecule whole. So a lower structure is missed in a few per cent or more. In 25 cases, 1.3 to 2 times the area moved the energy by 0.02 eV on average (1%), and 0.19 at most. In 27 cases on nine crystalline faces, a slab half as thick again moved it by 0.01 eV on average (1%) and 0.08 at most, but on rutile TiO₂(110) the thickness moved it by up to 0.3 eV (12%)."}, "adsorption_energy_eV": {"RPA+rSE": -0.17, "RPA": -0.14, "r²SCAN+rVV10": -0.18, "rev-vdW-DF2": -0.18, "RPBE-D3": -0.23, "HSE06-D3": -0.33, "ωB97M-V": -0.23}, "agreement": "All the methods agree on the sign.", "parts_of_RPA+rSE_eV": {"without_correlation": 0.19, "RPA_correlation": -0.33, "single_excitations": -0.03}, "structure": {"about": "In Å, from the slab's nearest atom, with z along the outward normal.", "cell_ang": [[13.2, 0.0, 0.0], [-6.6, 11.431, 0.0], [0.0, 0.0, 20.0]], "adsorbate": ["Si 0.08 0.07 3.55", "H 1.24 0.81 3.01", "H 0.12 0.10 5.04", "H 0.13 -1.34 3.08", "H -1.17 0.71 3.08"], "nearest_atoms_of_the_slab": ["Se 0.00 0.00 0.00", "Se 1.65 2.86 0.01", "Se 3.30 0.00 0.01", "Se 1.65 -2.86 0.01", "Se -1.65 2.86 0.01", "Se -3.30 0.00 0.01", "Se -1.65 -2.86 0.01", "W 1.65 0.95 -1.66", "W -1.65 0.95 -1.66", "W 0.00 -1.91 -1.66"]}, "run_times": ["the RPA on PBEsol's orbitals, in the DFT code, 2 runs (48 to 53 atoms): 58 s each on one H200.", "the RPA on PBEsol's orbitals, for the free adsorbate, in the DFT code (5 atoms): 13 s on one H200."]}